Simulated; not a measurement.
{"formula": "Zr2Cu3AuAl2", "space_group": "P3m1", "property": "electric field gradients and quadrupole couplings", "method": {"name": "r²SCAN", "program": "dft", "known_error": "These runs use's own PAW data, which differ from the ground state's."}, "notes": ["The gradients are for atoms at rest. Vzz is the tensor's principal value of largest size. A coupling is the size of eQVzz/h, for the isotope's tabulated quadrupole moment Q (Stone, IAEA, INDC(NDS)-0833, 2021). A site's number counts its element's sites in the structure's order.", "Spin–orbit coupling is left out, which can move the gradients at and beside Au. In our tests it moved some heavy elements' by next to nothing, and Bi's in Bi₂Se₃ by over half."], "structure": {"cell": {"a": 4.262, "c": 8.183}, "sites": [["Zr", "1a", 0, 0, 0], ["Zr", "1b", "1/3", "2/3", 0.4822], ["Cu", "1a", 0, 0, 0.3307], ["Cu", "1a", 0, 0, 0.6468], ["Cu", "1b", "1/3", "2/3", 0.1572], ["Au", "1b", "1/3", "2/3", 0.8291], ["Al", "1c", "2/3", "1/3", 0.2468], ["Al", "1c", "2/3", "1/3", 0.7149]], "relaxed_in": "r²SCAN", "starting_structure": "a calculated one from the Open Quantum Materials Database"}, "values": {"sites": {"Zr1": {"Vzz_1e21_V_per_m2": -1.88, "asymmetry": 0.0, "isotope": "91Zr", "quadrupole_coupling_size_MHz": 7.99, "highest_NQR_line_MHz": 2.4}, "Zr2": {"Vzz_1e21_V_per_m2": -4.39, "asymmetry": 0.0, "isotope": "91Zr", "quadrupole_coupling_size_MHz": 18.7, "highest_NQR_line_MHz": 5.61}, "Cu1": {"Vzz_1e21_V_per_m2": 0.5, "asymmetry": 0.0, "isotope": "63Cu", "quadrupole_coupling_size_MHz": 2.67, "highest_NQR_line_MHz": 1.34}, "Cu2": {"Vzz_1e21_V_per_m2": 0.16, "asymmetry": 0.0, "isotope": "63Cu", "quadrupole_coupling_size_MHz": 0.866, "highest_NQR_line_MHz": 0.433}, "Cu3": {"Vzz_1e21_V_per_m2": 0.74, "asymmetry": 0.0, "isotope": "63Cu", "quadrupole_coupling_size_MHz": 3.96, "highest_NQR_line_MHz": 1.98}, "Au": {"Vzz_1e21_V_per_m2": -4.17, "asymmetry": 0.0, "Vzz_axis": "along c (along its bonds to Cu and Zr)", "isotope": "197Au", "quadrupole_coupling_size_MHz": 55.2, "highest_NQR_line_MHz": 27.6}, "Al1": {"Vzz_1e21_V_per_m2": 2.13, "asymmetry": 0.0, "isotope": "27Al", "quadrupole_coupling_size_MHz": 7.54, "highest_NQR_line_MHz": 2.26}, "Al2": {"Vzz_1e21_V_per_m2": 2.98, "asymmetry": 0.0, "isotope": "27Al", "quadrupole_coupling_size_MHz": 10.5, "highest_NQR_line_MHz": 3.16}}}, "ground_state": {"method": "r²SCAN", "program": "dft", "energy_above_hull_meV_per_atom": 33, "magnetic_order": "none"}, "notes_on_the_results": {"notes": ["By Löwdin's projections in the DFT code, Au's d orbitals hold 9.50 electrons, and dxy + dx²−y² − (dxz + dyz)/2 − dz² is +0.02, with z along the axis of Vzz. These counts move charge from anions to cations, so they compare only between sites with like neighbours, and to about 0.03 electron. A positive imbalance makes Vzz more positive, but uneven p orbitals, which aren't counted, often outweigh it.", "The gradient at Au is less sure than the known error says. Those of linear gold(I) were 11 to 38% too small, and those of square-planar gold(III) up to 1.9 mm/s off, most of all where the measured one is near zero.", "At Zr1, Zr2, Cu1, Cu2, Cu3, Al1 and Al2, a coarser mesh of k-points may change the gradient by up to a quarter, or by 0.04 × 10²¹ V/m² where it is small."]}, "run_times": {"this_property": ["r²SCAN single point with electric field gradients (8 atoms, 3,630 k-points): 2.8 min on 4 vCPUs (Intel Xeon).", "r²SCAN single point with electric field gradients on a coarser k-mesh as a check (8 atoms, 1,800 k-points): 52 s on 4 vCPUs (Intel Xeon).", "r²SCAN single point (8 atoms, 882 k-points): 43 s on 4 vCPUs (AMD EPYC).", "Together these used 18 vCPU-minutes."]}}